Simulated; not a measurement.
{"material": "amorphous Sm₀.₉Si₀.₁O₁.₅₅ on 4H-SiC", "family": "amorphous insulators on GaN and silicon carbide", "design": {"channel": "4H-SiC", "host": "Sm", "guest": "Si", "share": 0.1, "nitrogen": 0}, "what": "one periodic stack of amorphous Sm₀.₉Si₀.₁O₁.₅₅ and 4H-SiC(0001), with two interfaces", "formula": "Sm32C120H24O68Si124", "method": "Quenched from the melt with the learned potential PET-MAD, and partly relaxed in r²SCAN (our DFT code) with the channel's inner planes held. The barriers use this stack's line-up, HSE06 edges for the channel, and dielectric-dependent PBE0 edges for the vibrating glass. The channel is two mirrored halves, whose backs are capped with hydrogen and face each other across a gap.", "check_against_measurements": {"summary": "Barriers for holes were compared with 18 photoemission values from three groups, mostly of simple oxides on GaN. A change of insulator within one group's values was 0.63 eV off, against 1.03 eV for predicting no change, but among the metal oxides alone it was hardly better than predicting no change. Barriers for electrons failed the same check (1.6 eV off, no better than no change), and oxynitrides, the interface's own dipole and the other properties are unchecked.", "properties": {"barrier for holes": {"bar": "missed, with an error in a change of 0.63 eV, where 0.5 was allowed and predicting no change gives 1.03", "least_change_taken_as_resolved": "0.65 eV"}}, "failed": {"barrier for electrons": "an error in a change of 1.63 eV, against a bar of 0.50 and 1.60 for predicting no change"}}, "caveats": ["The learned potential treated Sm as Y. DFT has Sm with its 4f shell in the core, so the edges leave out any 4f levels.", "The hybrid's gaps of these glasses can miss those of real films by about 2 eV either way. Silica's is 9.9 eV against a measured 8.9 (Afanas'ev and Stesmans, 2000), and MgO's barriers on GaN are 2.3 eV for holes and 0.1 for electrons, against a measured 1.2 and 2.8 (Supardan and colleagues, 2019)."], "caution": "Some of these results are doubtful; see the notes after them.", "quench_ps": 13.8, "barriers_ev": {"electrons": 0.186, "holes": 2.172}, "r2scan_gap_at_one_k_point_ev": 0.79, "largest_force_left_ev_angstrom": 0.364, "structure_from_learned_potential": {"lattice_angstrom": [[9.228, 5.328, 0.0], [-9.228, 5.328, 0.0], [0.0, 0.0, 45.239]], "sites_fractional": [["Si", 0.9996, 0.4971, 0.6055], ["Si", 0.1663, 0.8333, 0.6058], ["Si", 0.9989, 0.0059, 0.6065], ["Si", 0.1691, 0.3369, 0.6058], ["Si", 0.333, 0.6689, 0.5971], ["Si", 0.3302, 0.1655, 0.6047], ["Si", 0.5017, 0.5006, 0.606], ["Si", 0.6651, 0.8314, 0.6077], ["Si", 0.5007, 0.0059, 0.6067], ["Si", 0.6658, 0.3387, 0.6077], ["Si", 0.8356, 0.6699, 0.6074], ["Si", 0.8377, 0.17, 0.6072], ["C", 0.1649, 0.6666, 0.591], ["C", 0.3336, 0.9994, 0.5917], ["C", 0.1662, 0.1695, 0.5913], ["C", 0.3365, 0.5032, 0.5913], ["C", 0.5008, 0.8378, 0.5926], ["C", 0.4992, 0.334, 0.592], ["C", 0.6672, 0.6674, 0.5925], ["C", 0.8294, 0.9996, 0.5929], ["C", 0.6684, 0.1708, 0.5935], ["C", 0.8338, 0.5016, 0.5927], ["C", 0.0011, 0.8372, 0.5926], ["C", 0.0014, 0.3331, 0.5914], ["Si", 0.1654, 0.6666, 0.5491], ["Si", 0.3334, 0.0001, 0.5501], ["Si", 0.166, 0.1667, 0.5501], ["Si", 0.3339, 0.4997, 0.5491], ["Si", 0.5011, 0.8351, 0.5496], ["Si", 0.5005, 0.3337, 0.5503], ["Si", 0.6675, 0.6669, 0.5507], ["Si", 0.8328, 0.9998, 0.5508], ["Si", 0.6672, 0.168, 0.551], ["Si", 0.8327, 0.4998, 0.5508], ["Si", 0.9999, 0.8343, 0.5507], ["Si", 0.9994, 0.3323, 0.5502], ["C", 0.1667, 0.5, 0.5363], ["C", 0.3333, 0.8333, 0.5363], ["C", 0.1667, 1.0, 0.5363], ["C", 0.3333, 0.3333, 0.5363], ["C", 0.5, 0.6667, 0.5363], ["C", 0.5, 0.1667, 0.5363], ["C", 0.6667, 0.5, 0.5363], ["C", 0.8333, 0.8333, 0.5363], ["C", 0.6667, 1.0, 0.5363], ["C", 0.8333, 0.3333, 0.5363], ["C", 0.0, 0.6667, 0.5363], ["C", 0.0, 0.1667, 0.5363], ["Si", 0.1667, 0.5, 0.4945], ["Si", 0.3333, 0.8333, 0.4945], ["Si", 0.1667, 1.0, 0.4945], ["Si", 0.3333, 0.3333, 0.4945], ["Si", 0.5, 0.6667, 0.4945], ["Si", 0.5, 0.1667, 0.4945], ["Si", 0.6667, 0.5, 0.4945], ["Si", 0.8333, 0.8333, 0.4945], ["Si", 0.6667, 1.0, 0.4945], ["Si", 0.8333, 0.3333, 0.4945], ["Si", 0.0, 0.6667, 0.4945], ["Si", 0.0, 0.1667, 0.4945], ["C", 0.1667, 0.6667, 0.4805], ["C", 0.3333, 0.0, 0.4805], ["C", 0.1667, 0.1667, 0.4805], ["C", 0.3333, 0.5, 0.4805], ["C", 0.5, 0.8333, 0.4805], ["C", 0.5, 0.3333, 0.4805], ["C", 0.6667, 0.6667, 0.4805], ["C", 0.8333, 0.0, 0.4805], ["C", 0.6667, 0.1667, 0.4805], ["C", 0.8333, 0.5, 0.4805], ["C", 0.0, 0.8333, 0.4805], ["C", 0.0, 0.3333, 0.4805], ["Si", 0.1667, 0.6667, 0.4388], ["Si", 0.3333, 0.0, 0.4388], ["Si", 0.1667, 0.1667, 0.4388], ["Si", 0.3333, 0.5, 0.4388], ["Si", 0.5, 0.8333, 0.4388], ["Si", 0.5, 0.3333, 0.4388], ["Si", 0.6667, 0.6667, 0.4388], ["Si", 0.8333, 0.0, 0.4388], ["Si", 0.6667, 0.1667, 0.4388], ["Si", 0.8333, 0.5, 0.4388], ["Si", 0.0, 0.8333, 0.4388], ["Si", 0.0, 0.3333, 0.4388], ["C", 1.0, 0.5, 0.425], ["C", 0.1667, 0.8333, 0.425], ["C", 0.0, 0.0, 0.425], ["C", 0.1667, 0.3333, 0.425], ["C", 0.3333, 0.6667, 0.425], ["C", 0.3333, 0.1667, 0.425], ["C", 0.5, 0.5, 0.425], ["C", 0.6667, 0.8333, 0.425], ["C", 0.5, 1.0, 0.425], ["C", 0.6667, 0.3333, 0.425], ["C", 0.8333, 0.6667, 0.425], ["C", 0.8333, 0.1667, 0.425], ["Si", 1.0, 0.5, 0.3831], ["Si", 0.1667, 0.8333, 0.3831], ["Si", 0.0, 0.0, 0.3831], ["Si", 0.1667, 0.3333, 0.3831], ["Si", 0.3333, 0.6667, 0.3831], ["Si", 0.3333, 0.1667, 0.3831], ["Si", 0.5, 0.5, 0.3831], ["Si", 0.6667, 0.8333, 0.3831], ["Si", 0.5, 1.0, 0.3831], ["Si", 0.6667, 0.3333, 0.3831], ["Si", 0.8333, 0.6667, 0.3831], ["Si", 0.8333, 0.1667, 0.3831], ["C", 0.1667, 0.6667, 0.3692], ["C", 0.3333, 0.0, 0.3692], ["C", 0.1667, 0.1667, 0.3692], ["C", 0.3333, 0.5, 0.3692], ["C", 0.5, 0.8333, 0.3692], ["C", 0.5, 0.3333, 0.3692], ["C", 0.6667, 0.6667, 0.3692], ["C", 0.8333, 0.0, 0.3692], ["C", 0.6667, 0.1667, 0.3692], ["C", 0.8333, 0.5, 0.3692], ["C", 0.0, 0.8333, 0.3692], ["C", 0.0, 0.3333, 0.3692], ["H", 0.1667, 0.6667, 0.3455], ["H", 0.3333, 0.0, 0.3455], ["H", 0.1667, 0.1667, 0.3455], ["H", 0.3333, 0.5, 0.3455], ["H", 0.5, 0.8333, 0.3455], ["H", 0.5, 0.3333, 0.3455], ["H", 0.6667, 0.6667, 0.3455], ["H", 0.8333, 0.0, 0.3455], ["H", 0.6667, 0.1667, 0.3455], ["H", 0.8333, 0.5, 0.3455], ["H", 0.0, 0.8333, 0.3455], ["H", 0.0, 0.3333, 0.3455], ["Si", 0.0001, 0.4968, 0.9995], ["Si", 0.1688, 0.8372, 0.9993], ["Si", 0.9996, 0.0014, 0.9986], ["Si", 0.1659, 0.3303, 0.0006], ["Si", 0.3319, 0.6622, 0.9994], ["Si", 0.3379, 0.1709, 0.9995], ["Si", 0.5028, 0.502, 0.0013], ["Si", 0.6673, 0.8316, 0.9978], ["Si", 0.4977, 0.9957, 0.9996], ["Si", 0.6678, 0.3327, 0.0006], ["Si", 0.8383, 0.6673, 0.9995], ["Si", 0.8303, 0.1648, 0.9987], ["C", 0.1665, 0.667, 0.0128], ["C", 0.3348, 0.0014, 0.0135], ["C", 0.1679, 0.1655, 0.0138], ["C", 0.3331, 0.4981, 0.0142], ["C", 0.4994, 0.8302, 0.0132], ["C", 0.5028, 0.3351, 0.0143], ["C", 0.6709, 0.6683, 0.0135], ["C", 0.8322, 0.9995, 0.0126], ["C", 0.6646, 0.1641, 0.0135], ["C", 0.835, 0.4991, 0.0139], ["C", 0.0017, 0.8351, 0.0133], ["C", 0.9984, 0.3305, 0.0137], ["Si", 0.1666, 0.6669, 0.0551], ["Si", 0.3334, 0.0001, 0.0554], ["Si", 0.1667, 0.1662, 0.0554], ["Si", 0.3332, 0.4998, 0.0557], ["Si", 0.5, 0.8328, 0.0551], ["Si", 0.5003, 0.3335, 0.0558], ["Si", 0.6678, 0.6676, 0.0553], ["Si", 0.833, 0.9999, 0.0549], ["Si", 0.6663, 0.1659, 0.0554], ["Si", 0.8337, 0.5, 0.0556], ["Si", 0.0003, 0.8338, 0.0552], ["Si", 0.9994, 0.3325, 0.0554], ["C", 0.1667, 0.5, 0.0695], ["C", 0.3333, 0.8333, 0.0695], ["C", 0.1667, 1.0, 0.0695], ["C", 0.3333, 0.3333, 0.0695], ["C", 0.5, 0.6667, 0.0695], ["C", 0.5, 0.1667, 0.0695], ["C", 0.6667, 0.5, 0.0695], ["C", 0.8333, 0.8333, 0.0695], ["C", 0.6667, 1.0, 0.0695], ["C", 0.8333, 0.3333, 0.0695], ["C", 0.0, 0.6667, 0.0695], ["C", 0.0, 0.1667, 0.0695], ["Si", 0.1667, 0.5, 0.1113], ["Si", 0.3333, 0.8333, 0.1113], ["Si", 0.1667, 1.0, 0.1113], ["Si", 0.3333, 0.3333, 0.1113], ["Si", 0.5, 0.6667, 0.1113], ["Si", 0.5, 0.1667, 0.1113], ["Si", 0.6667, 0.5, 0.1113], ["Si", 0.8333, 0.8333, 0.1113], ["Si", 0.6667, 1.0, 0.1113], ["Si", 0.8333, 0.3333, 0.1113], ["Si", 0.0, 0.6667, 0.1113], ["Si", 0.0, 0.1667, 0.1113], ["C", 0.1667, 0.6667, 0.1253], ["C", 0.3333, 0.0, 0.1253], ["C", 0.1667, 0.1667, 0.1253], ["C", 0.3333, 0.5, 0.1253], ["C", 0.5, 0.8333, 0.1253], ["C", 0.5, 0.3333, 0.1253], ["C", 0.6667, 0.6667, 0.1253], ["C", 0.8333, 0.0, 0.1253], ["C", 0.6667, 0.1667, 0.1253], ["C", 0.8333, 0.5, 0.1253], ["C", 0.0, 0.8333, 0.1253], ["C", 0.0, 0.3333, 0.1253], ["Si", 0.1667, 0.6667, 0.167], ["Si", 0.3333, 0.0, 0.167], ["Si", 0.1667, 0.1667, 0.167], ["Si", 0.3333, 0.5, 0.167], ["Si", 0.5, 0.8333, 0.167], ["Si", 0.5, 0.3333, 0.167], ["Si", 0.6667, 0.6667, 0.167], ["Si", 0.8333, 0.0, 0.167], ["Si", 0.6667, 0.1667, 0.167], ["Si", 0.8333, 0.5, 0.167], ["Si", 0.0, 0.8333, 0.167], ["Si", 0.0, 0.3333, 0.167], ["C", 1.0, 0.5, 0.1808], ["C", 0.1667, 0.8333, 0.1808], ["C", 0.0, 0.0, 0.1808], ["C", 0.1667, 0.3333, 0.1808], ["C", 0.3333, 0.6667, 0.1808], ["C", 0.3333, 0.1667, 0.1808], ["C", 0.5, 0.5, 0.1808], ["C", 0.6667, 0.8333, 0.1808], ["C", 0.5, 1.0, 0.1808], ["C", 0.6667, 0.3333, 0.1808], ["C", 0.8333, 0.6667, 0.1808], ["C", 0.8333, 0.1667, 0.1808], ["Si", 1.0, 0.5, 0.2226], ["Si", 0.1667, 0.8333, 0.2226], ["Si", 0.0, 0.0, 0.2226], ["Si", 0.1667, 0.3333, 0.2226], ["Si", 0.3333, 0.6667, 0.2226], ["Si", 0.3333, 0.1667, 0.2226], ["Si", 0.5, 0.5, 0.2226], ["Si", 0.6667, 0.8333, 0.2226], ["Si", 0.5, 1.0, 0.2226], ["Si", 0.6667, 0.3333, 0.2226], ["Si", 0.8333, 0.6667, 0.2226], ["Si", 0.8333, 0.1667, 0.2226], ["C", 0.1667, 0.6667, 0.2366], ["C", 0.3333, 0.0, 0.2366], ["C", 0.1667, 0.1667, 0.2366], ["C", 0.3333, 0.5, 0.2366], ["C", 0.5, 0.8333, 0.2366], ["C", 0.5, 0.3333, 0.2366], ["C", 0.6667, 0.6667, 0.2366], ["C", 0.8333, 0.0, 0.2366], ["C", 0.6667, 0.1667, 0.2366], ["C", 0.8333, 0.5, 0.2366], ["C", 0.0, 0.8333, 0.2366], ["C", 0.0, 0.3333, 0.2366], ["H", 0.1667, 0.6667, 0.2602], ["H", 0.3333, 0.0, 0.2602], ["H", 0.1667, 0.1667, 0.2602], ["H", 0.3333, 0.5, 0.2602], ["H", 0.5, 0.8333, 0.2602], ["H", 0.5, 0.3333, 0.2602], ["H", 0.6667, 0.6667, 0.2602], ["H", 0.8333, 0.0, 0.2602], ["H", 0.6667, 0.1667, 0.2602], ["H", 0.8333, 0.5, 0.2602], ["H", 0.0, 0.8333, 0.2602], ["H", 0.0, 0.3333, 0.2602], ["O", 0.8865, 0.4537, 0.6947], ["Sm", 0.8792, 0.7794, 0.8738], ["Sm", 0.1448, 0.7222, 0.814], ["O", 0.6681, 0.3323, 0.964], ["Sm", 0.845, 0.4376, 0.8716], ["O", 0.6348, 0.8127, 0.6429], ["O", 0.0003, 0.2138, 0.8481], ["O", 0.0161, 0.9477, 0.8433], ["O", 0.2917, 0.1414, 0.7556], ["Sm", 0.1764, 0.0322, 0.9364], ["O", 0.1059, 0.8534, 0.8997], ["O", 0.4813, 0.4301, 0.9032], ["O", 0.4894, 0.4933, 0.6422], ["O", 0.5065, 0.9106, 0.7966], ["Sm", 0.32, 0.9247, 0.8761], ["Sm", 0.493, 0.8127, 0.9343], ["O", 0.4647, 0.2855, 0.852], ["Sm", 0.7273, 0.2258, 0.6756], ["O", 0.8479, 0.0703, 0.7888], ["O", 0.0125, 0.766, 0.6972], ["O", 0.794, 0.581, 0.7403], ["Sm", 0.4439, 0.1007, 0.7324], ["O", 0.167, 0.3219, 0.9012], ["Sm", 0.9405, 0.2876, 0.8088], ["O", 0.1901, 0.4906, 0.7008], ["O", 0.6556, 0.3438, 0.6441], ["O", 0.6594, 0.825, 0.9619], ["O", 0.3927, 0.524, 0.8415], ["O", 0.9959, 0.4124, 0.7664], ["Si", 0.4089, 0.8122, 0.7686], ["O", 0.3728, 0.6393, 0.9035], ["Sm", 0.2039, 0.507, 0.8698], ["O", 0.1677, 0.8215, 0.6414], ["O", 0.6327, 0.6877, 0.7993], ["O", 0.8229, 0.2275, 0.901], ["O", 0.1706, 0.8487, 0.9626], ["Si", 0.336, 0.2789, 0.7765], ["O", 0.5382, 0.9797, 0.8963], ["O", 0.3276, 0.1341, 0.8957], ["O", 0.0216, 0.5027, 0.8351], ["O", 0.329, 0.6495, 0.9631], ["Sm", 0.8089, 0.3784, 0.7398], ["Sm", 0.4247, 0.3057, 0.6749], ["O", 0.7186, 0.8553, 0.8541], ["Sm", 0.3362, 0.463, 0.9331], ["O", 0.004, 0.0076, 0.9627], ["Sm", 0.6116, 0.6293, 0.7502], ["Sm", 0.7691, 0.0801, 0.8661], ["O", 0.3166, 0.9902, 0.8313], ["O", 0.001, 0.0242, 0.6421], ["O", 0.3216, 0.8789, 0.7521], ["Sm", 0.9864, 0.7992, 0.7445], ["Sm", 0.6422, 0.16, 0.933], ["O", 0.3547, 0.7702, 0.6746], ["Sm", 0.7397, 0.0211, 0.7454], ["Si", 0.4389, 0.944, 0.6759], ["O", 0.9999, 0.4904, 0.9632], ["Sm", 0.001, 0.3225, 0.9323], ["O", 0.3721, 0.4274, 0.7579], ["Sm", 0.1825, 0.1683, 0.847], ["Sm", 0.5215, 0.1302, 0.809], ["O", 0.2014, 0.187, 0.6922], ["Sm", 0.4758, 0.6543, 0.6709], ["Sm", 0.1081, 0.631, 0.6774], ["O", 0.2975, 0.7382, 0.8503], ["O", 0.3413, 0.0103, 0.6885], ["O", 0.5076, 0.5057, 0.9651], ["O", 0.8369, 0.5995, 0.904], ["O", 0.0153, 0.4995, 0.6406], ["O", 0.2825, 0.6601, 0.7837], ["O", 0.0057, 0.7865, 0.7908], ["O", 0.574, 0.011, 0.6992], ["Sm", 0.055, 0.2595, 0.6783], ["O", 0.4967, 0.3214, 0.7914], ["O", 0.1904, 0.358, 0.6408], ["Sm", 0.8604, 0.8814, 0.8046], ["O", 0.4945, 0.9872, 0.9629], ["O", 0.5103, 0.0156, 0.6435], ["O", 0.7868, 0.59, 0.846], ["O", 0.1627, 0.3293, 0.9645], ["Sm", 0.4974, 0.7484, 0.8319], ["Sm", 0.1298, 0.9717, 0.6698], ["O", 0.5717, 0.5744, 0.7012], ["O", 0.853, 0.1838, 0.6433], ["O", 0.2146, 0.2488, 0.8017], ["O", 0.8641, 0.1948, 0.713], ["O", 0.6232, 0.3048, 0.8997], ["O", 0.8209, 0.1707, 0.9623], ["O", 0.3224, 0.1514, 0.6402], ["O", 0.6398, 0.1671, 0.761], ["O", 0.3476, 0.1798, 0.9635], ["Si", 0.4713, 0.2886, 0.8878], ["O", 0.8478, 0.6594, 0.9632], ["Sm", 0.5687, 0.4911, 0.8271], ["Sm", 0.0278, 0.6655, 0.9327], ["Sm", 0.7732, 0.5732, 0.6853], ["O", 0.8198, 0.856, 0.7494], ["O", 0.7268, 0.2152, 0.835], ["O", 0.5099, 0.7785, 0.7463], ["Sm", 0.2072, 0.4867, 0.7479], ["Sm", 0.6653, 0.496, 0.9364], ["O", 0.0399, 0.5122, 0.9006], ["O", 0.8362, 0.6725, 0.6429], ["O", 0.5911, 0.3002, 0.7051]]}, "structure_after_r2scan": {"lattice_angstrom": [[9.228, 5.328, 0.0], [-9.228, 5.328, 0.0], [0.0, 0.0, 45.239]], "sites_fractional": [["Si", 0.9996, 0.494, 0.6051], ["Si", 0.168, 0.8326, 0.6047], ["Si", 0.9966, 0.0106, 0.605], ["Si", 0.174, 0.338, 0.6062], ["Si", 0.3326, 0.6694, 0.5962], ["Si", 0.3285, 0.1629, 0.6042], ["Si", 0.5076, 0.4989, 0.6057], ["Si", 0.6605, 0.8274, 0.6082], ["Si", 0.4984, 0.0046, 0.6075], ["Si", 0.6665, 0.3392, 0.6069], ["Si", 0.8407, 0.6734, 0.6073], ["Si", 0.8335, 0.1669, 0.6066], ["C", 0.1635, 0.6644, 0.5905], ["C", 0.3341, 0.9987, 0.5914], ["C", 0.1674, 0.1712, 0.5907], ["C", 0.3399, 0.5048, 0.5918], ["C", 0.4998, 0.8383, 0.5924], ["C", 0.4983, 0.331, 0.5915], ["C", 0.6703, 0.6675, 0.5926], ["C", 0.8246, 0.9969, 0.5922], ["C", 0.6661, 0.1693, 0.5936], ["C", 0.8357, 0.5029, 0.5926], ["C", 0.0038, 0.8412, 0.5925], ["C", 0.0027, 0.3306, 0.5917], ["Si", 0.1652, 0.6661, 0.5487], ["Si", 0.3339, 0.0002, 0.55], ["Si", 0.1661, 0.1673, 0.5498], ["Si", 0.3344, 0.4999, 0.5491], ["Si", 0.5011, 0.8356, 0.5495], ["Si", 0.5003, 0.333, 0.5502], ["Si", 0.6683, 0.6671, 0.5508], ["Si", 0.8314, 0.9987, 0.5506], ["Si", 0.6662, 0.1674, 0.551], ["Si", 0.833, 0.4999, 0.5507], ["Si", 0.0005, 0.8353, 0.5506], ["Si", 0.9999, 0.3316, 0.5503], ["C", 0.1667, 0.5, 0.5363], ["C", 0.3333, 0.8333, 0.5363], ["C", 0.1667, 1.0, 0.5363], ["C", 0.3333, 0.3333, 0.5363], ["C", 0.5, 0.6667, 0.5363], ["C", 0.5, 0.1667, 0.5363], ["C", 0.6667, 0.5, 0.5363], ["C", 0.8333, 0.8333, 0.5363], ["C", 0.6667, 1.0, 0.5363], ["C", 0.8333, 0.3333, 0.5363], ["C", 0.0, 0.6667, 0.5363], ["C", 0.0, 0.1667, 0.5363], ["Si", 0.1667, 0.5, 0.4945], ["Si", 0.3333, 0.8333, 0.4945], ["Si", 0.1667, 1.0, 0.4945], ["Si", 0.3333, 0.3333, 0.4945], ["Si", 0.5, 0.6667, 0.4945], ["Si", 0.5, 0.1667, 0.4945], ["Si", 0.6667, 0.5, 0.4945], ["Si", 0.8333, 0.8333, 0.4945], ["Si", 0.6667, 1.0, 0.4945], ["Si", 0.8333, 0.3333, 0.4945], ["Si", 0.0, 0.6667, 0.4945], ["Si", 0.0, 0.1667, 0.4945], ["C", 0.1667, 0.6667, 0.4805], ["C", 0.3333, 0.0, 0.4805], ["C", 0.1667, 0.1667, 0.4805], ["C", 0.3333, 0.5, 0.4805], ["C", 0.5, 0.8333, 0.4805], ["C", 0.5, 0.3333, 0.4805], ["C", 0.6667, 0.6667, 0.4805], ["C", 0.8333, 0.0, 0.4805], ["C", 0.6667, 0.1667, 0.4805], ["C", 0.8333, 0.5, 0.4805], ["C", 0.0, 0.8333, 0.4805], ["C", 0.0, 0.3333, 0.4805], ["Si", 0.1667, 0.6667, 0.4388], ["Si", 0.3333, 0.0, 0.4388], ["Si", 0.1667, 0.1667, 0.4388], ["Si", 0.3333, 0.5, 0.4388], ["Si", 0.5, 0.8333, 0.4388], ["Si", 0.5, 0.3333, 0.4388], ["Si", 0.6667, 0.6667, 0.4388], ["Si", 0.8333, 0.0, 0.4388], ["Si", 0.6667, 0.1667, 0.4388], ["Si", 0.8333, 0.5, 0.4388], ["Si", 0.0, 0.8333, 0.4388], ["Si", 0.0, 0.3333, 0.4388], ["C", 1.0, 0.5, 0.425], ["C", 0.1667, 0.8333, 0.425], ["C", 0.0, 0.0, 0.425], ["C", 0.1667, 0.3333, 0.425], ["C", 0.3333, 0.6667, 0.425], ["C", 0.3333, 0.1667, 0.425], ["C", 0.5, 0.5, 0.425], ["C", 0.6667, 0.8333, 0.425], ["C", 0.5, 1.0, 0.425], ["C", 0.6667, 0.3333, 0.425], ["C", 0.8333, 0.6667, 0.425], ["C", 0.8333, 0.1667, 0.425], ["Si", 1.0, 0.5, 0.3831], ["Si", 0.1667, 0.8333, 0.3831], ["Si", 0.0, 0.0, 0.3831], ["Si", 0.1667, 0.3333, 0.3831], ["Si", 0.3333, 0.6667, 0.3831], ["Si", 0.3333, 0.1667, 0.3831], ["Si", 0.5, 0.5, 0.3831], ["Si", 0.6667, 0.8333, 0.3831], ["Si", 0.5, 1.0, 0.3831], ["Si", 0.6667, 0.3333, 0.3831], ["Si", 0.8333, 0.6667, 0.3831], ["Si", 0.8333, 0.1667, 0.3831], ["C", 0.1667, 0.6667, 0.3692], ["C", 0.3333, 0.0, 0.3692], ["C", 0.1667, 0.1667, 0.3692], ["C", 0.3333, 0.5, 0.3692], ["C", 0.5, 0.8333, 0.3692], ["C", 0.5, 0.3333, 0.3692], ["C", 0.6667, 0.6667, 0.3692], ["C", 0.8333, 0.0, 0.3692], ["C", 0.6667, 0.1667, 0.3692], ["C", 0.8333, 0.5, 0.3692], ["C", 0.0, 0.8333, 0.3692], ["C", 0.0, 0.3333, 0.3692], ["H", 0.1667, 0.6667, 0.3455], ["H", 0.3333, 0.0, 0.3455], ["H", 0.1667, 0.1667, 0.3455], ["H", 0.3333, 0.5, 0.3455], ["H", 0.5, 0.8333, 0.3455], ["H", 0.5, 0.3333, 0.3455], ["H", 0.6667, 0.6667, 0.3455], ["H", 0.8333, 0.0, 0.3455], ["H", 0.6667, 0.1667, 0.3455], ["H", 0.8333, 0.5, 0.3455], ["H", 0.0, 0.8333, 0.3455], ["H", 0.0, 0.3333, 0.3455], ["Si", 0.9979, 0.4946, 0.0003], ["Si", 0.1676, 0.8385, 0.9991], ["Si", 0.9957, 0.9984, 0.9995], ["Si", 0.1646, 0.3274, 0.0014], ["Si", 0.3273, 0.6584, 0.9999], ["Si", 0.3371, 0.1695, 0.9994], ["Si", 0.5001, 0.5007, 0.0018], ["Si", 0.6669, 0.8299, 0.9985], ["Si", 0.4938, 0.991, 0.001], ["Si", 0.6663, 0.3302, 0.002], ["Si", 0.8377, 0.6659, 0.0005], ["Si", 0.828, 0.1616, 0.0007], ["C", 0.1642, 0.6667, 0.0128], ["C", 0.3332, 0.0008, 0.0138], ["C", 0.1665, 0.1627, 0.0139], ["C", 0.3309, 0.4959, 0.0146], ["C", 0.4973, 0.8261, 0.0136], ["C", 0.5009, 0.334, 0.0145], ["C", 0.6695, 0.6661, 0.0137], ["C", 0.83, 0.9971, 0.0138], ["C", 0.6619, 0.161, 0.0144], ["C", 0.8337, 0.4974, 0.0145], ["C", 0.0001, 0.8339, 0.0138], ["C", 0.9976, 0.3289, 0.0141], ["Si", 0.1662, 0.6671, 0.0551], ["Si", 0.3329, 0.0002, 0.0555], ["Si", 0.1667, 0.1655, 0.0555], ["Si", 0.3329, 0.4994, 0.0559], ["Si", 0.4997, 0.8317, 0.0553], ["Si", 0.4997, 0.3332, 0.0559], ["Si", 0.6676, 0.6671, 0.0555], ["Si", 0.8325, 0.9991, 0.0554], ["Si", 0.6656, 0.1652, 0.0559], ["Si", 0.8336, 0.4998, 0.0559], ["Si", 0.0001, 0.8336, 0.0554], ["Si", 0.9993, 0.3323, 0.0557], ["C", 0.1667, 0.5, 0.0695], ["C", 0.3333, 0.8333, 0.0695], ["C", 0.1667, 1.0, 0.0695], ["C", 0.3333, 0.3333, 0.0695], ["C", 0.5, 0.6667, 0.0695], ["C", 0.5, 0.1667, 0.0695], ["C", 0.6667, 0.5, 0.0695], ["C", 0.8333, 0.8333, 0.0695], ["C", 0.6667, 1.0, 0.0695], ["C", 0.8333, 0.3333, 0.0695], ["C", 0.0, 0.6667, 0.0695], ["C", 0.0, 0.1667, 0.0695], ["Si", 0.1667, 0.5, 0.1113], ["Si", 0.3333, 0.8333, 0.1113], ["Si", 0.1667, 1.0, 0.1113], ["Si", 0.3333, 0.3333, 0.1113], ["Si", 0.5, 0.6667, 0.1113], ["Si", 0.5, 0.1667, 0.1113], ["Si", 0.6667, 0.5, 0.1113], ["Si", 0.8333, 0.8333, 0.1113], ["Si", 0.6667, 1.0, 0.1113], ["Si", 0.8333, 0.3333, 0.1113], ["Si", 0.0, 0.6667, 0.1113], ["Si", 0.0, 0.1667, 0.1113], ["C", 0.1667, 0.6667, 0.1253], ["C", 0.3333, 0.0, 0.1253], ["C", 0.1667, 0.1667, 0.1253], ["C", 0.3333, 0.5, 0.1253], ["C", 0.5, 0.8333, 0.1253], ["C", 0.5, 0.3333, 0.1253], ["C", 0.6667, 0.6667, 0.1253], ["C", 0.8333, 0.0, 0.1253], ["C", 0.6667, 0.1667, 0.1253], ["C", 0.8333, 0.5, 0.1253], ["C", 0.0, 0.8333, 0.1253], ["C", 0.0, 0.3333, 0.1253], ["Si", 0.1667, 0.6667, 0.167], ["Si", 0.3333, 0.0, 0.167], ["Si", 0.1667, 0.1667, 0.167], ["Si", 0.3333, 0.5, 0.167], ["Si", 0.5, 0.8333, 0.167], ["Si", 0.5, 0.3333, 0.167], ["Si", 0.6667, 0.6667, 0.167], ["Si", 0.8333, 0.0, 0.167], ["Si", 0.6667, 0.1667, 0.167], ["Si", 0.8333, 0.5, 0.167], ["Si", 0.0, 0.8333, 0.167], ["Si", 0.0, 0.3333, 0.167], ["C", 1.0, 0.5, 0.1808], ["C", 0.1667, 0.8333, 0.1808], ["C", 0.0, 0.0, 0.1808], ["C", 0.1667, 0.3333, 0.1808], ["C", 0.3333, 0.6667, 0.1808], ["C", 0.3333, 0.1667, 0.1808], ["C", 0.5, 0.5, 0.1808], ["C", 0.6667, 0.8333, 0.1808], ["C", 0.5, 1.0, 0.1808], ["C", 0.6667, 0.3333, 0.1808], ["C", 0.8333, 0.6667, 0.1808], ["C", 0.8333, 0.1667, 0.1808], ["Si", 1.0, 0.5, 0.2226], ["Si", 0.1667, 0.8333, 0.2226], ["Si", 0.0, 0.0, 0.2226], ["Si", 0.1667, 0.3333, 0.2226], ["Si", 0.3333, 0.6667, 0.2226], ["Si", 0.3333, 0.1667, 0.2226], ["Si", 0.5, 0.5, 0.2226], ["Si", 0.6667, 0.8333, 0.2226], ["Si", 0.5, 1.0, 0.2226], ["Si", 0.6667, 0.3333, 0.2226], ["Si", 0.8333, 0.6667, 0.2226], ["Si", 0.8333, 0.1667, 0.2226], ["C", 0.1667, 0.6667, 0.2366], ["C", 0.3333, 0.0, 0.2366], ["C", 0.1667, 0.1667, 0.2366], ["C", 0.3333, 0.5, 0.2366], ["C", 0.5, 0.8333, 0.2366], ["C", 0.5, 0.3333, 0.2366], ["C", 0.6667, 0.6667, 0.2366], ["C", 0.8333, 0.0, 0.2366], ["C", 0.6667, 0.1667, 0.2366], ["C", 0.8333, 0.5, 0.2366], ["C", 0.0, 0.8333, 0.2366], ["C", 0.0, 0.3333, 0.2366], ["H", 0.1667, 0.6667, 0.2602], ["H", 0.3333, 0.0, 0.2602], ["H", 0.1667, 0.1667, 0.2602], ["H", 0.3333, 0.5, 0.2602], ["H", 0.5, 0.8333, 0.2602], ["H", 0.5, 0.3333, 0.2602], ["H", 0.6667, 0.6667, 0.2602], ["H", 0.8333, 0.0, 0.2602], ["H", 0.6667, 0.1667, 0.2602], ["H", 0.8333, 0.5, 0.2602], ["H", 0.0, 0.8333, 0.2602], ["H", 0.0, 0.3333, 0.2602], ["O", 0.865, 0.45, 0.6926], ["Sm", 0.8571, 0.7822, 0.8775], ["Sm", 0.1331, 0.7351, 0.8111], ["O", 0.6679, 0.3275, 0.9657], ["Sm", 0.8288, 0.435, 0.8674], ["O", 0.6192, 0.8004, 0.6428], ["O", 0.0331, 0.2686, 0.85], ["O", 0.9837, 0.979, 0.8474], ["O", 0.2285, 0.1144, 0.7562], ["Sm", 0.1653, 0.0571, 0.9341], ["O", 0.0925, 0.8645, 0.899], ["O", 0.4928, 0.4384, 0.8968], ["O", 0.5077, 0.4893, 0.6417], ["O", 0.5167, 0.9201, 0.7924], ["Sm", 0.3059, 0.9214, 0.8769], ["Sm", 0.4845, 0.7994, 0.9349], ["O", 0.5408, 0.2989, 0.8508], ["Sm", 0.7061, 0.2183, 0.6753], ["O", 0.8377, 0.0716, 0.7905], ["O", 0.9937, 0.7642, 0.6995], ["O", 0.7656, 0.5751, 0.7371], ["Sm", 0.4263, 0.1141, 0.7346], ["O", 0.1512, 0.2518, 0.9039], ["Sm", 0.9734, 0.3033, 0.8045], ["O", 0.1835, 0.4858, 0.6952], ["O", 0.6613, 0.3516, 0.6428], ["O", 0.6629, 0.8231, 0.9624], ["O", 0.377, 0.5054, 0.8405], ["O", 0.0148, 0.4438, 0.7629], ["Si", 0.3936, 0.8134, 0.7689], ["O", 0.3454, 0.6181, 0.9032], ["Sm", 0.1819, 0.5042, 0.8675], ["O", 0.172, 0.8159, 0.6403], ["O", 0.6095, 0.6816, 0.7964], ["O", 0.8097, 0.1846, 0.9019], ["O", 0.1695, 0.8565, 0.9627], ["Si", 0.2924, 0.2604, 0.7765], ["O", 0.5055, 0.9636, 0.899], ["O", 0.3403, 0.1504, 0.8895], ["O", 0.0106, 0.5128, 0.8319], ["O", 0.3153, 0.6377, 0.9637], ["Sm", 0.8093, 0.3941, 0.7398], ["Sm", 0.3851, 0.2938, 0.6758], ["O", 0.6894, 0.8377, 0.8537], ["Sm", 0.3308, 0.4429, 0.9314], ["O", 0.9908, 0.0022, 0.9637], ["Sm", 0.6, 0.6295, 0.7469], ["Sm", 0.8067, 0.0854, 0.8616], ["O", 0.3032, 0.9895, 0.8298], ["O", 0.9925, 0.0414, 0.64], ["O", 0.2966, 0.88, 0.7566], ["Sm", 0.0202, 0.8803, 0.7422], ["Sm", 0.6327, 0.1443, 0.9348], ["O", 0.3405, 0.7714, 0.6783], ["Sm", 0.7163, 0.0213, 0.7459], ["Si", 0.4202, 0.9432, 0.6779], ["O", 0.9938, 0.4835, 0.9639], ["Sm", 0.9903, 0.3052, 0.9336], ["O", 0.3483, 0.4068, 0.7561], ["Sm", 0.185, 0.1822, 0.8523], ["Sm", 0.5278, 0.1361, 0.8106], ["O", 0.1573, 0.1524, 0.6943], ["Sm", 0.4178, 0.6178, 0.6656], ["Sm", 0.0876, 0.6309, 0.6771], ["O", 0.2786, 0.7339, 0.8494], ["O", 0.3193, 0.0086, 0.6895], ["O", 0.5018, 0.5071, 0.9653], ["O", 0.8342, 0.5976, 0.903], ["O", 0.0169, 0.4872, 0.6401], ["O", 0.2852, 0.6664, 0.7875], ["O", 0.991, 0.801, 0.787], ["O", 0.5494, 0.0129, 0.7028], ["Sm", 0.0303, 0.2488, 0.6761], ["O", 0.4484, 0.2897, 0.7913], ["O", 0.2108, 0.3636, 0.6418], ["Sm", 0.8401, 0.8707, 0.8053], ["O", 0.4818, 0.9721, 0.9648], ["O", 0.4986, 0.0113, 0.645], ["O", 0.795, 0.62, 0.8422], ["O", 0.1616, 0.319, 0.9653], ["Sm", 0.4758, 0.7422, 0.8304], ["Sm", 0.0962, 0.9478, 0.666], ["O", 0.5166, 0.5522, 0.6997], ["O", 0.8373, 0.1756, 0.6425], ["O", 0.1766, 0.2486, 0.801], ["O", 0.8499, 0.1965, 0.7134], ["O", 0.6303, 0.3055, 0.9034], ["O", 0.8153, 0.1612, 0.9644], ["O", 0.3088, 0.141, 0.6395], ["O", 0.631, 0.1841, 0.7618], ["O", 0.3495, 0.1836, 0.963], ["Si", 0.4953, 0.2958, 0.8855], ["O", 0.8506, 0.6592, 0.9641], ["Sm", 0.561, 0.4902, 0.8247], ["Sm", 0.0309, 0.6663, 0.9335], ["Sm", 0.7354, 0.5605, 0.6823], ["O", 0.8035, 0.8643, 0.7473], ["O", 0.7472, 0.2207, 0.8335], ["O", 0.4642, 0.7594, 0.7434], ["Sm", 0.2287, 0.5164, 0.7429], ["Sm", 0.6655, 0.4924, 0.938], ["O", 0.0157, 0.4872, 0.8999], ["O", 0.861, 0.6907, 0.6429], ["O", 0.5668, 0.3011, 0.7036]]}, "definitions": "The barrier for holes is the channel's valence edge less the insulator's, and that for electrons is the insulator's conduction edge less the channel's. By our own rule, the glass's valence edge passes over one filled level for every 20 anions, which in oxides usually puts it 0.2 to 0.7 eV under the highest, and with nitrogen can put it further. Its conduction edge passes over up to as many empty levels that are spread over fewer than ten atoms.", "notes_on_the_results": {"known_limit": "Against 12 measured cases on GaN and SiC, ten of this method's conduction edges were within about 0.8 eV, as often high as low. MgO's was about 3 eV too low, and that of an oxide of Al and Ti 1.5 eV too high. So a change in the barrier for electrons between insulators was no better than predicting none. Where our DFT code holds a lanthanide's 4f shell in the core, it uses pslibrary's PAW files with an added f projector. That projector was set by agreement with VASP, so a repeat in VASP isn't wholly independent. "}, "run_times": ["r²SCAN and HSE06 on the channel's crystal in our DFT code (8 atoms): 8 s on 16 vCPUs (Intel Xeon).", "melt, quench and vibrations of the glass with PET-MAD, 6 runs (97 atoms): 747 to 2,359 s each on 4 vCPUs (AMD EPYC, Intel Xeon).", "r²SCAN relaxation of the glass in our DFT code, 6 runs (97 atoms): 131 to 551 s each on 16 vCPUs (AMD EPYC, Intel Xeon).", "levels of the glass in our DFT code, once with HSE06 and twice with dielectric-dependent PBE0, 6 runs (97 atoms): 190 to 382 s each on 16 vCPUs (AMD EPYC).", "melt and quench of the insulator on the channel with PET-MAD, 10 runs (272 atoms): 1,001 to 2,821 s each on 16 vCPUs (AMD EPYC).", "r²SCAN relaxation of the stack in our DFT code, 10 runs (368 atoms): 219 to 696 s each on 16 vCPUs (AMD EPYC, Intel Xeon)."]}